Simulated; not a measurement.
{"formula": "La2Co3CuGe4", "space_group": "P-4m2", "property": "Bader charges", "method": {"name": "r²SCAN, with Bader's analysis of the density", "program": "our DFT code", "known_error": "In our tests on over 100 crystals, our DFT code's and VASP's mean charges of an element differed by 0.01 e in the median, and by about 0.3 e at most, in perchlorates, where our DFT code's match a calculation with all the electrons."}, "notes": ["Sites are numbered by element in the order of the structure's list, and are given only where an element's atoms differ by 0.05 e or more.", "A Bader charge is not an oxidation state: in a salt it's usually smaller, and in an alloy it also counts how the atoms share the space.", "Our own script averages the atoms' charges, and gives any maximum of the density on a bond between two like atoms of a non-metal or metalloid to those atoms.", "Electrons between the atoms, as in an electride, count as an atom's unless the density has a maximum there.", "The remaining notes are on the crystal's structure and ground state.", "r²SCAN puts the magnetic metals Cr, Fe and Co too low in energy beside many of their compounds, so one that has been made can seem unstable, most of all where that element is among its competing phases.", "r²SCAN can give a metal moments that are too large, or that the real one lacks, and can choose the wrong order."], "structure": {"cell": {"a": 4.206, "c": 9.787}, "sites": [["La", "2g", 0, 0.5, 0.2532], ["Co", "1a", 0, 0, 0], ["Co", "2g", 0, 0.5, 0.619], ["Cu", "1b", 0.5, 0.5, 0], ["Ge", "1c", 0.5, 0.5, 0.5], ["Ge", "1d", 0, 0, 0.5], ["Ge", "2g", 0, 0.5, 0.8627]], "relaxed_in": "r²SCAN", "starting_structure": "a calculated one from the Alexandria database"}, "values": {"mean_charges_e": {"La": 1.52, "Co": -0.33, "Cu": -0.21, "Ge": -0.46}, "charges_of_unlike_sites_e": {"Co1": -0.09, "Co2": -0.45, "Ge1": -0.28, "Ge2": -0.29, "Ge3": -0.64}, "mean_basin_volumes_Å3": {"La": 20.5, "Co": 14.6, "Cu": 14.7, "Ge": 18.4}}, "ground_state": {"method": "r²SCAN", "program": "our DFT code", "energy_above_hull_meV_per_atom": 70, "magnetic_order": "antiferromagnetic"}, "run_times": {"this_property": ["Our DFT code, r²SCAN single point with Bader charges (20 atoms, 294 k-points, spin-polarised): 4.2 min on 16 vCPUs (Intel Xeon)."]}}